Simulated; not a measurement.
{"formula": "GaCrSnO6", "space_group": "P4_2nm", "property": "surface energy and band edges", "of": {"face": "(1 0 1)", "terminations": ["O, with Cr at 0.17 Å beneath it as cut", "O, with GaO at 0.23 Å beneath it as cut"]}, "method": {"name": "r²SCAN on a slab, with HSE06 for the band edges that are marked so", "program": "dft", "known_error": "Magnets with a gap are untested, and on ten faces of other crystals ionisation energies were on average 0.8 eV too low in r²SCAN and 0.4 eV off in HSE06, and up to 1.7 and 1.1 too low."}, "notes": ["The slab was started in the crystal's magnetic order, and no other was tried at the face.", "The band edges given are the crystal's own.", "The surface stress is rough: in our test on one face of a metal, it went from 0.8 to 1.9 N/m with the mesh and the thickness.", "The moments are sizes, for each element's outermost atoms, however deep those lie. Each is within a sphere whose radius is about 0.4 of its atom's shortest bond, so a change in that bond at the face changes the value by that alone.", "The cut breaks 8.7 Cr–O (1.85 to 1.88 Å) and 8.7 Ga–O (1.96 to 1.97 Å) bonds per nm², for the two new faces together.", "The slab's two sides differ, so its energy and stress are their means, and any pair of numbers is in the order of the terminations.", "The slab's atoms weren't shaken in DFT, so any distortion that orders the orbitals at the face may have been missed. In our tests with a U on six faces whose ions have a choice of orbitals, shaking lowered two surface energies, by 12 and 23%.", "The slab is bare and stoichiometric. A learned potential (PET-OMat) chose its cut and starting positions, from which r²SCAN relaxed it, with its middle held. A reconstruction may have been missed.", "The values leave out spin–orbit coupling.", "The remaining notes are on the crystal's structure and ground state.", "r²SCAN can choose the wrong magnetic order, or give one to a crystal that really has none."], "caution": "Some of these results are doubtful; see the notes after them.", "structure": {"cell": {"a": 4.545, "c": 9.065}, "sites": [["Ga", "2a", 0, 0, 0], ["Cr", "2a", 0, 0, 0.3329], ["Sn", "2a", 0, 0, 0.6664], ["O", "4c", 0.185, 0.185, 0.1729], ["O", "4c", 0.1961, 0.1961, 0.4871], ["O", "4c", 0.2122, 0.2122, 0.8377]], "relaxed_in": "r²SCAN", "starting_structure": "a calculated one from the Alexandria database", "slab": {"atoms": 90, "thickness_A": 20.3, "surface_cell": {"a": 4.54, "b": 10.14, "gamma": 90.0}}}, "values": {"mean_surface_energy_J_per_m2": 1.05, "ionisation_energy_eV": [7.02, 7.83], "electron_affinity_eV": [6.76, 7.58], "ionisation_energy_hse06_eV": [7.98, 7.46], "electron_affinity_hse06_eV": [6.75, 6.23], "work_function_eV": [6.81, 7.63], "mean_tensile_surface_stress_averaged_over_directions_N_per_m": -1.7, "outer_atoms_move_out_from_slab_middle_A": [{"O": 0.18}, {"O": 0.12}], "moment_within_spheres_of_topmost_atoms_μB": [{"Cr": 0.72}, {"Cr": 1.0}], "their_moment_within_spheres_in_the_crystal_μB": [{"Cr": 1.02}, {"Cr": 1.02}]}, "ground_state": {"method": "r²SCAN", "program": "dft", "energy_above_hull_meV_per_atom": 123, "magnetic_order": "antiferromagnetic"}, "notes_on_the_results": {"notes": ["The slab has no gap. That may be because its faces have states of their own or charge passes between them, but also because its d or f electrons have filled other orbitals than in the crystal, so all its values are doubtful.", "HSE06 was run on a mesh that is coarse for a slab with no gap, so its band edges are less sure.", "HSE06 changes the step in potential across the face by 1.1 eV, far more than usual, so its band edges are less sure.", "The surface stress isn't converged with thickness: a thinner slab gives -1.4 N/m.", "In r²SCAN+U (U = 1 eV on Cr) the crystal is a metal. Here it's relaxed and cut without the U, which our slabs keep only for closed shells, or for magnets with a clear gap. The slab's d or f electrons may still have settled in other orbitals than the crystal's, which isn't checked directly.", "Another cut of this face, which the learned potential puts about as low or lower, wasn't calculated to the end or failed a check.", "The remaining notes are on the crystal's structure and ground state.", "Without a U, the gap in r²SCAN of a compound with moments on an open d shell can be several times too narrow."]}, "run_times": {"this_property": ["The learned potential PET-OMat, first guess at the structure, which DFT may not use (18 atoms): 7 s on 4 vCPUs (AMD EPYC).", "The learned potential PET-OMat, screening and relaxations of candidate slabs, 4 runs: from 95 s (at most 96 atoms, 1 face) to 4.2 min (at most 96 atoms, 10 faces) on 16 vCPUs (AMD EPYC), summing to 11 min.", "r²SCAN relaxation in a fixed cell, 9 runs (spin-polarised, cell with vacuum): from 2.0 min (54 atoms, 15 k-points, 9 steps) to 10 min (90 atoms, 32 k-points, 8 steps) on 16 vCPUs (AMD EPYC), summing to 46 min.", "r²SCAN single point, 17 runs (spin-polarised): from 30 s (18 atoms, 189 k-points) to 14 min (90 atoms, 72 k-points, cell with vacuum) on 16 vCPUs, summing to 80 min.", "HSE06 single point with band energies (18 atoms, 75 k-points, bands at 6 k-points, spin-polarised): 65 s on 16 vCPUs (AMD EPYC).", "r²SCAN single point with band energies, 2 runs (18 atoms, bands at 1 k-point, spin-polarised): 20 s (75 k-points) and 29 s (128 k-points) on 4 vCPUs (AMD EPYC).", "HSE06 single point, 3 runs (spin-polarised, cell with vacuum): from 7.1 min (54 atoms, 10 k-points) to 31 min (72 atoms, 12 k-points) on 16 vCPUs (AMD EPYC), summing to 47 min.", "Together these used 50 vCPU-hours.", "These runs were for 4 cuts of its faces together."]}}